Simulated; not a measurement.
{"formula": "Rb3SrCd2Cl9", "space_group": "P-3m1", "property": "band gap", "method": {"name": "HSE06, without phonons or spin–orbit coupling, but for the values that name the coupling", "program": "dft"}, "structure": {"cell": {"a": 7.463, "c": 9.357}, "sites": [["Rb", "1a", 0, 0, 0], ["Rb", "2d", "1/3", "2/3", 0.3035], ["Sr", "1b", 0, 0, 0.5], ["Cd", "2d", "1/3", "2/3", 0.8409], ["Cl", "3e", 0.5, 0, 0], ["Cl", "6i", 0.1706, 0.8294, 0.6827]], "relaxed_in": "r²SCAN+rVV10", "starting_structure": "a calculated one from the Alexandria database"}, "values": {"band_gap_eV": 4.65, "gap_type": "indirect, but nearly direct", "valence_top_at": "L", "conduction_bottom_at": "Γ", "least_direct_gap_eV": 4.67, "least_direct_gap_at": "Γ", "band_gap_with_spin_orbit_eV": 4.64}, "ground_state": {"method": "r²SCAN+rVV10", "program": "dft", "energy_above_hull_meV_per_atom": 50, "band_gap_eV": 3.93, "magnetic_order": "none"}, "notes_on_the_results": {"notes": ["The gap with spin–orbit coupling is HSE06's, less the 0.01 eV that the coupling takes from the gap in r²SCAN on this structure."], "on_the_method": {"known_error": "In our tests on ten ionic halides to which it gave 4 to 6 eV, HSE06 was 1.1 to 2.6 eV narrower than the measured band gap."}}, "run_times": {"this_property": ["HSE06 single point with band energies (15 atoms, 18 k-points, bands at 2 k-points): 23 s on 16 vCPUs (Intel Xeon).", "r²SCAN single point, 2 runs (15 atoms): 12 s (18 k-points) and 18 s (100 k-points) on 4 vCPUs (Intel Xeon).", "r²SCAN single point with band energies, 2 runs (15 atoms, 18 k-points): 18 s (bands at 11 k-points) and 20 s (bands at 24 k-points) on 4 vCPUs (Intel Xeon).", "r²SCAN+SOC single point with band energies (15 atoms, 18 k-points, with a search for the band edges over many further k-points): 16 s on 16 vCPUs (Intel Xeon).", "Together these used 15 vCPU-minutes.", "Of these, the runs added for a study of the band edges with spin–orbit coupling (methods run: r²SCAN, r²SCAN+SOC) used 8.8 vCPU-minutes.", "A calculation may also rest on runs that weren't added for it."]}}